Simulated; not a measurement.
{"material": "amorphous Ge₄₃Te₃₈Se₁₉", "nominal_atomic_percent": {"Ge": 43.0, "Se": 19.0, "Te": 38.0}, "how_its_cells_were_made": "A learned potential (a NEP) cooled 6 melts of about 100 atoms (starting temperature 1200 K) at 0.7 to 2.1 K/ps, under 0.3 GPa, and another, PET-MAD, annealed them. VASP, in r²SCAN+rVV10 without spin, then relaxed each glass's atoms and volume at 0 K. The melts were cooled under a load, which was chosen to bring six trial glasses near their measured densities. So fast a quench leaves more disorder than a real glass has, and the composition may really crystallise or unmix.", "remarks": ["Some of these results are doubtful; see the notes after them."], "cell": "Number 2 of 5. One cell's values scatter about the glass's.", "atoms_in_the_cell": {"Ge": 43, "Se": 19, "Te": 38}, "structure": {"method": "A learned potential's quench, last relaxed in r²SCAN+rVV10 by our DFT code.", "cubic_cell_side_angstrom": 14.457, "positions_angstrom": {"Ge": [[13.16, 1.62, 0.41], [6.08, 2.84, 6.94], [8.39, 14.43, 0.46], [11.92, 12.44, 2.37], [5.7, 12.66, 2.1], [0.36, 4.86, 9.59], [0.48, 1.62, 11.02], [2.51, 11.66, 10.2], [8.88, 5.58, 7.63], [9.58, 11.09, 13.32], [7.9, 12.62, 6.21], [7.82, 8.37, 9.72], [1.72, 4.41, 13.5], [6.74, 12.87, 11.95], [13.93, 11.75, 13.01], [3.33, 6.51, 7.72], [5.59, 7.18, 2.5], [4.65, 14.12, 8.58], [12.78, 12.81, 10.58], [13.37, 7.8, 2.74], [9.54, 8.47, 4.36], [0.63, 8.54, 11.51], [5.11, 5.8, 13.5], [4.84, 0.96, 14.15], [3.96, 4.16, 7.05], [12.71, 9.2, 0.78], [3.26, 1.72, 4.37], [8.62, 10.76, 9.35], [11.55, 4.72, 1.64], [14.39, 12.06, 7.59], [9.03, 7.6, 0.08], [1.57, 9.43, 8.54], [1.44, 12.93, 3.84], [2.2, 14.14, 1.62], [8.72, 5.43, 11.17], [10.16, 2.08, 5.97], [10.97, 4.61, 8.63], [11.37, 13.24, 8.2], [3.65, 10.05, 4.03], [11.15, 1.17, 13.3], [10.59, 1.24, 3.57], [5.31, 9.04, 5.56], [1.42, 8.89, 4.47]], "Se": [[12.53, 0.87, 11.13], [6.34, 0.71, 1.75], [4.67, 5.29, 1.38], [1.93, 11.18, 6.75], [9.89, 7.43, 10.82], [14.33, 4.05, 11.8], [0.63, 13.38, 9.52], [11.09, 6.18, 14.29], [7.51, 12.11, 14.34], [5.14, 6.78, 4.82], [11.94, 3.47, 6.75], [1.55, 0.43, 5.31], [9.38, 7.68, 6.82], [3.91, 12.42, 4.19], [1.2, 7.18, 2.77], [3.87, 12.86, 0.37], [2.39, 6.09, 9.91], [1.81, 10.66, 12.34], [3.02, 1.91, 2.02]], "Te": [[12.94, 13.59, 6.09], [3.86, 13.81, 11.18], [10.4, 10.07, 1.68], [10.07, 11.17, 7.1], [6.29, 1.73, 9.34], [4.46, 9.38, 1.64], [6.92, 9.36, 12.07], [8.2, 6.72, 2.61], [13.11, 0.81, 2.94], [9.58, 2.98, 1.89], [4.35, 8.17, 12.61], [7.16, 1.06, 12.57], [13.24, 10.05, 8.75], [0.04, 11.09, 1.14], [4.74, 8.76, 8.14], [1.07, 7.33, 6.6], [2.61, 4.15, 4.87], [0.77, 0.31, 13.88], [9.38, 0.55, 7.92], [12.6, 9.27, 12.6], [7.69, 5.23, 13.6], [3.16, 2.37, 8.91], [9.37, 13.44, 3.28], [6.82, 5.4, 9.35], [4.1, 3.78, 12.29], [0.43, 2.64, 8.2], [1.6, 7.12, 13.66], [11.74, 6.11, 3.86], [11.43, 13.04, 14.12], [12.81, 6.43, 9.05], [9.42, 12.75, 10.89], [8.18, 3.94, 5.64], [7.35, 10.31, 4.58], [14.03, 4.04, 1.03], [6.33, 11.75, 8.37], [5.6, 0.92, 5.3], [10.25, 3.36, 10.82], [13.38, 9.72, 4.53]]}}, "density": {"method": "The volume that VASP's r²SCAN+rVV10 gave after the learned potential's quench.", "known_error": "It was about 4% under the measured density in 32 chalcogenide glasses and films.", "g_per_cm3": 5.21}, "thermal_conductivity": {"method": "Calculated by the harmonic theory of Allen and Feldman, in r²SCAN+rVV10 without spin, by our plane-wave PAW DFT code. That relaxed the cell's atoms again at its volume, to 0.003 eV/Å, and found its force constants by perturbation theory, at 300 eV and Γ. They were interpolated to 4×4×4 wavevectors, with the long-ranged forces of the Born charges. A mode's diffusivity sums its couplings to the others by the heat flux, and we gave that sum's delta function a Gaussian's standard deviation of 0.34 meV, which is four spacings of the lower half of the modes. The modes have Bose–Einstein statistics, and the structure is frozen at every temperature. Anharmonicity, the long free paths of sound waves, any electrons' heat and a film's interfaces are left out.", "known_error": "It usually reads low, and it failed its check on changes. For about 35 chalcogenide glasses and films at room temperature, it gave a median of about 0.75 of the measured value, and 0.6 to 1.15 for eight in ten. Most bulk selenides read about 0.7, as did Ge₂Sb₂Te₅, the best-measured film, while one laboratory's films and two Te-rich glasses mostly read high. It followed the changes among bulk Ge–Ga–Se glasses, but among like tellurides it did worse than assuming none. Other temperatures are unchecked, and many such glasses soften or crystallise below 600 K.", "at_300_k_w_per_m_k": 0.171, "along_x_y_and_z_at_300_k_w_per_m_k": [0.176, 0.166, 0.17], "by_temperature_w_per_m_k": {"100 K": 0.157, "150 K": 0.165, "200 K": 0.168, "250 K": 0.17, "300 K": 0.171, "400 K": 0.172, "500 K": 0.172, "600 K": 0.172}}, "dielectric_response": {"method": "Perturbation theory in r²SCAN+rVV10 by our DFT code, on one shifted k-point, with the ions' part from the harmonic modes at Γ. One soft mode can dominate that part in a cell.", "known_error": "These weren't checked against measurements, and defect levels in a quenched cell's gap can inflate them. In 99 chalcogenide cells the electronic constant was a median 6% above that of a method in VASP, and the static one 9%. In this cell, the program warned that the k-points may be too few for this response.", "electronic_dielectric_constant": 15.4, "static_dielectric_constant": 28.5, "mean_born_charges_e": {"Ge": 2.35, "Se": -2.05, "Te": -1.63}}, "notes_on_the_results": {"remarks": ["1 of the 6 melts showed Bragg peaks at first, and ended amorphous only when cooled again, faster.", "1 of the 6 melts ended with crystallites or stacked layers, and is left out."]}, "run_times": ["r²SCAN+rVV10 relaxation, perturbation theory with a field and Allen–Feldman sums in our DFT code (100 atoms): 914 s on 16 vCPUs (AMD EPYC)."]}